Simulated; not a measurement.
{"formula": "HgRh2Se4", "space_group": "Fd-3m", "property": "point defect", "of": {"defect": "interstitial H"}, "method": {"name": "HSE06 supercell at one k-point, with the atoms held where r²SCAN left them after a search in PBEsol, and corrected for its size", "program": "VASP 6.6.1, with our DFT code for the band gap and the permittivities, our DFT code for the step to the valence-band top, and pydefect 0.10.1 for the correction", "known_error": "Hydrogen's levels were 0.09 eV from measured ones on average in eight semiconductors. Any check of this hybrid's levels against measurement, here or in the notes, used r²SCAN's step from the supercell's highest filled level to the valence-band top. None was repeated with the hybrid's own step, which is used here. That step is calculated in our DFT code, and is taken to be the same in VASP."}, "notes": ["Only its likeliest places were calculated, so a lower one may have been missed. Only the nearest neighbours are listed, so longer bonds may be left out."], "caution": "Some of these results are doubtful; see the notes after them.", "values": {"host_band_gap_eV": 0.95, "stable_charges": [1, 0], "transition_levels": [{"charges": "+1/0", "above_valence_band_eV": null, "below_conduction_band_eV": null}]}, "structure": {"origin_choice": 2, "cell": {"a": 10.717}, "sites": [["Hg", "8a", 0.125, 0.125, 0.125], ["Rh", "16d", 0.5, 0.5, 0.5], ["Se", "32e", 0.268, 0.268, 0.268]], "relaxed_in": "r²SCAN", "starting_structure": "a calculated one, made by putting other elements into a structure from the Materials Project or the Crystallography Open Database and relaxing it with the learned potential PET-OMat"}, "ground_state": {"method": "r²SCAN", "program": "our DFT code", "energy_above_hull_meV_per_atom": 2, "magnetic_order": "none"}, "notes_on_the_results": {"notes": ["Charges from +1 to −1 were calculated, in a supercell of 56 atoms whose images lie 10.7 Å apart. There, at one mean-value k-point, away from Γ, VASP relaxed ten defect structures with PBEsol, and then, with r²SCAN, the best at each charge that the defect held. A relaxation stops, often at its first step in the second functional, once it is predicted to gain under 4 meV more in the first or 8 meV in the second, and that gain is counted. One that runs out of steps may have up to 50 meV left. The size correction (after Kumagai and Oba) uses a static permittivity of 19.0, from our DFT code's perturbation theory with r²SCAN. That functional gives this crystal a direct gap of only 0.50 eV, so the permittivity is a rough one, from a coarse k-mesh that avoids the points of high symmetry.", "VASP then ran HSE06 on three of the defect's structures and on the perfect cell, with the atoms held. Those are the states that were stable in r²SCAN or might become so, and the hybrid hasn't tested any other charge. The valence-band top is the perfect cell's highest level, moved by HSE06's own step from its k-point to the true top, and the gap of 1.0 eV is HSE06's by our DFT code. These values leave out spin–orbit coupling, which narrows the ground state's gap by 0.09 eV. The step from the perfect cell's highest filled level to the valence-band top is 0.05 eV, by two HSE06 runs in our DFT code on r²SCAN's structures: the perfect supercell at its one k-point, and the crystal's own cell on a k-mesh. Having only one k-point shifts that level, usually downwards through the exact exchange, and counting the step from it cancels that error.", "A carrier is widely spread in the hybrid. In so small a cell its exchange with itself and the size correction then make its level too deep, so that isn't settled.", "As the Fermi level rises through the gap, the defect's charge goes from +1 to 0. (+1/0) isn't settled, and came out 0.88 eV above the valence-band top and 0.07 eV below the conduction-band bottom. No negative state was found to be stable in the gap (though the crossing (0/−1) lies only 0.39 eV inside the conduction band).", "Counting from the valence-band top, the study from r²SCAN's energies, in the same gap, has (+1/0) shallow, about 0.011 eV from the conduction-band bottom by a hydrogen-like model.", "At a charge of +1, it has 1 Se at 1.56 Å and 1 Rh at 1.74 Å. At a charge of 0, with one unpaired electron and 41% of the atoms' spin on one Rh, it has 1 Se at 1.58 Å and 1 Rh at 1.71 Å.", "At a charge of 0 a carrier has a wide orbital, which in so small a cell gains up to 0.11 eV too much by exchange with itself, so it may be bound that much less.", "The remaining notes are on the crystal's structure and ground state.", "In r²SCAN, a gap as narrow as this crystal's is often half the real one, or less."]}, "run_times": {"this_property": ["Our DFT code, r²SCAN single point (14 atoms, 3×3×3 k-mesh): 9 s on 4 vCPUs (Intel Xeon).", "Our DFT code, HSE06 single point with band energies (14 atoms, 4×4×4 k-mesh, bands at 2 k-points): 2.0 min on 16 vCPUs (Intel Xeon).", "Our DFT code, HSE06 single point (14 atoms, 4×4×4 k-mesh): 22 s on 16 vCPUs (AMD EPYC).", "Our DFT code, r²SCAN single point with band energies (14 atoms, 4×4×4 k-mesh, bands at 4 k-points): 17 s on 4 vCPUs (Intel Xeon).", "Our DFT code, r²SCAN DFPT permittivity and Born charges with their ground state (14 atoms, 3×3×3 k-mesh): 8.6 min on 4 vCPUs (Intel Xeon).", "Our DFT code, r²SCAN DFPT Γ-point phonons with their ground state (14 atoms, 3×3×3 k-mesh): 14 min on 16 vCPUs (Intel Xeon).", "pydefect, finite-size charge corrections, 12 runs: 2 to 3 s each on 4 vCPUs, summing to 28 s.", "Our DFT code, HSE06 single point of the perfect supercell for the step to the valence-band top (56 atoms, 1 k-point): 50 s on 16 vCPUs (Intel Xeon).", "Our DFT code, HSE06 single point with band edges for the step to the valence-band top (14 atoms, 80 k-points): 1.8 min on 16 vCPUs (Intel Xeon).", "Its runs, timed or not, include those on the perfect crystal, and the semilocal search for the defect's structures."]}}